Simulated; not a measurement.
{"formula": "HfTi2SnC", "space_group": "P4/mmm", "property": "plasma frequency and Fermi velocity", "method": {"name": "r²SCAN", "program": "The DFT code and BoltzTraP2 26.3.1", "known_error": "In our tests on 28 metals, its plasma frequencies missed the measured ones by 13% in the median and were mostly too high, most of all in the magnets Fe and FeSn, at 1.7 and 2.6 times the measured."}, "notes": ["BoltzTraP2 interpolated the bands from 1450 irreducible k-points. The sums over the Fermi surface are at 300 K, without spin–orbit coupling. The plasma frequency is Drude's, unscreened. All electrons are taken to have one mean free path λ, which isn't calculated. Correlations that make electrons heavier are left out.", "These are the figures of the magnetic order that is given, and can change much with that order."], "caution": "The crystal's structure or ground state is in some doubt; see the notes after the results.", "structure": {"cell": {"a": 4.219, "c": 4.568}, "sites": [["Hf", "1a", 0, 0, 0], ["Ti", "2e", 0, 0.5, 0.5], ["Sn", "1c", 0.5, 0.5, 0], ["C", "1b", 0, 0, 0.5]], "relaxed_in": "r²SCAN", "starting_structure": "a calculated one from the Alexandria database"}, "values": {"plasma_frequency_eV": 1.68, "rms_fermi_velocity_1e5_m_per_s": 2.26, "resistivity_times_mean_free_path_1e-16_ohm_m2": 42.6, "lowest_plasma_frequency_eV": 1.47, "highest_plasma_frequency_eV": 1.78, "resistivity_times_mean_free_path_along_best_axis_1e-16_ohm_m2": 37.4, "resistivity_times_mean_free_path_along_worst_axis_1e-16_ohm_m2": 59.2}, "ground_state": {"method": "r²SCAN", "program": "dft", "energy_above_hull_meV_per_atom": 92, "magnetic_order": "antiferromagnetic"}, "notes_on_the_results": {"notes": ["The plasma frequency is 1.78 eV in the ab plane and 1.47 along c, with a root mean square of 1.68. On their own k-mesh, these sums have 0.34 states per eV and atom at the Fermi level.", "The resistivity times λ is 37.4 × 10⁻¹⁶ Ω m² in the ab plane and 59.2 along c, with a harmonic mean of 42.6.", "The remaining notes are on the crystal's structure and ground state.", "Only some starts reach its moments, and DFT often gives such a metal moments that the real one lacks, so this one's may not be real."]}, "run_times": {"this_property": ["r²SCAN single point with band energies, 8 runs (10 atoms, 588 k-points, spin-polarised): from 19 s (bands at 91 k-points) to 53 s (bands at 725 k-points) on 16 vCPUs, summing to 4.5 min.", "BoltzTraP2, band interpolation and Boltzmann transport, 4 runs (10 atoms, 14 bands): from 4 s (91 irreducible k-points) to 15 s (1,450 irreducible k-points) on 4 vCPUs (Intel Xeon), summing to 29 s.", "Together these used 75 vCPU-minutes."]}}